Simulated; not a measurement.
{"formula": "C6H10BF4N3O2", "space_group": "P2_1", "property": "Bader charges", "method": {"name": "r²SCAN+rVV10, with Bader's analysis of the density", "program": "our DFT code", "known_error": "In our tests on over 100 crystals, our DFT code's and VASP's mean charges of an element differed by 0.01 e in the median, and by about 0.3 e at most, in perchlorates, where our DFT code's match a calculation with all the electrons."}, "notes": ["Sites are numbered by element in the order of the structure's list, and are given only where an element's atoms differ by 0.05 e or more.", "A Bader charge is not an oxidation state: in a salt it's usually smaller, and in an alloy it also counts how the atoms share the space.", "Our own script averages the atoms' charges, and gives any maximum of the density on a bond between two like atoms of a non-metal or metalloid to those atoms.", "The remaining notes are on the crystal's structure and ground state.", "In a crystal of molecules, the gap in r²SCAN+rVV10 was typically 35 to 45% narrower than by G₀W₀ in our tests."], "values": {"mean_charges_e": {"C": 0.68, "H": 0.33, "B": 2.52, "O": -1.28, "N": -1.28, "F": -0.86}, "charges_of_unlike_sites_e": {"C1": 1.77, "C2": 0.3, "C3": 0.04, "C4": 0.42, "C5": 0.41, "C6": 1.15, "H1": 0.1, "H2": 0.09, "H3": 0.54, "H4": 0.55, "H5": 0.16, "H6": 0.51, "H7": 0.21, "H8": 0.08, "H9": 0.54, "H10": 0.49, "N1": -1.35, "N2": -1.34, "N3": -1.16}, "mean_basin_volumes_Å3": {"C": 7.8, "H": 3.8, "B": 1.0, "O": 16.0, "N": 13.0, "F": 15.1}}, "structure": {"cell": {"a": 4.881, "b": 8.984, "c": 9.878, "beta": 91.15}, "sites": [["C", "2a", 0.0709, 0, 0.4722], ["C", "2a", 0.2, 0.1314, 0.5475], ["C", "2a", 0.2597, 0.0861, 0.6945], ["C", "2a", 0.3704, 0.2101, 0.7779], ["C", "2a", 0.4027, 0.7179, 0.1397], ["C", "2a", 0.4003, 0.439, 0.8597], ["H", "2a", 0.0542, 0.2231, 0.5443], ["H", "2a", 0.0679, 0.045, 0.735], ["H", "2a", 0.0775, 0.3805, 0.7253], ["H", "2a", 0.2421, 0.9005, 0.0257], ["H", "2a", 0.2524, 0.6349, 0.112], ["H", "2a", 0.4158, 0.2094, 0.3819], ["H", "2a", 0.3606, 0.555, 0.8772], ["H", "2a", 0.4044, -0.0067, 0.6996], ["H", "2a", 0.3928, 0.6037, 0.5106], ["H", "2a", 0.479, 0.7815, 0.4714], ["B", "2a", 0.1152, 0.2541, 0.1619], ["O", "2a", 0.1705, 0.4699, 0.4954], ["O", "2a", 0.2086, 0.9297, 0.387], ["N", "2a", 0.2502, 0.3492, 0.781], ["N", "2a", 0.3906, 0.8608, 0.0902], ["N", "2a", 0.4525, 0.1853, 0.4823], ["F", "2a", 0.0389, 0.3898, 0.0996], ["F", "2a", 0.0451, 0.7273, 0.7254], ["F", "2a", 0.082, 0.1392, 0.0674], ["F", "2a", 0.3922, 0.2641, 0.2029]], "relaxed_in": "r²SCAN+rVV10", "starting_structure": "a measured one from the Crystallography Open Database"}, "ground_state": {"method": "r²SCAN+rVV10", "program": "our DFT code", "energy_above_hull_meV_per_atom": 120, "magnetic_order": "none"}, "notes_on_the_results": {"notes": ["The remaining notes are on the crystal's structure and ground state.", "Its volume ends 7% smaller than in the measured structure from which it began. The calculation leaves out thermal and zero-point expansion."]}, "run_times": {"this_property": ["Our DFT code, r²SCAN+rVV10 single point with Bader charges (52 atoms, 90 k-points): 22 s on 16 vCPUs (AMD EPYC)."]}}